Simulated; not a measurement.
{"formula": "Mo4O11", "space_group": "P1", "property": "band gap", "method": {"name": "HSE06, without phonons or spin–orbit coupling", "program": "dft", "known_error": "In our one test on a magnet of a 4d or 5d metal HSE06's gap was about 2 eV wider than the measured one, and in 44 magnetic insulators of 3d metals it missed by 0.7 eV on average."}, "notes": ["Whether the gap is direct is judged in the zone of the magnetic cell, which is twice as large as the crystal's primitive cell and folds its bands.", "An atomic sphere holds only a third to three quarters of a 4d or 5d ion's spin.", "The remaining notes are on the crystal's structure and ground state.", "The gap in r²SCAN+U may be too narrow, but a U on Mo or W can also open a gap in a crystal that is really a metal.", "r²SCAN+U can choose the wrong magnetic order, or give one to a crystal that really has none.", "With a U, an order of the d orbitals can distort a crystal far more than it really does."], "caution": "Some of these results are doubtful; see the notes after them.", "values": {"band_gap_eV": 0.6, "gap_type": "indirect, but nearly direct", "least_direct_gap_eV": 0.63, "sizes_of_the_largest_moments_within_atomic_spheres_μB": {"Mo": 1.02, "O": 0.11}}, "structure": {"cell": {"a": 5.533, "b": 6.814, "c": 12.38, "alpha": 86.45, "beta": 89.72, "gamma": 89.97}, "sites": [["Mo", "1a", 0, 0, 0], ["Mo", "1a", 0.0015, 0.314, 0.239], ["Mo", "1a", 0.0042, 0.6648, 0.7669], ["Mo", "1a", 0.0079, 0.3344, 0.5328], ["Mo", "1a", 0.5015, 0.3453, 0.8849], ["Mo", "1a", 0.5056, 0.6614, 0.1246], ["Mo", "1a", 0.5082, 0.0005, 0.657], ["Mo", "1a", 0.5137, 0.6814, 0.4186], ["O", "1a", 0.0014, 0.8345, 0.8954], ["O", "1a", 0.0065, 0.1137, 0.1556], ["O", "1a", 0.0081, 0.2265, 0.3775], ["O", "1a", 0.009, 0.4999, 0.6365], ["O", "1a", 0.245, 0.1522, 0.9591], ["O", "1a", 0.249, 0.1804, 0.5743], ["O", "1a", 0.2538, 0.4628, 0.2081], ["O", "1a", 0.2574, 0.4891, 0.8332], ["O", "1a", 0.2631, 0.8107, 0.0831], ["O", "1a", 0.2643, 0.5296, 0.4487], ["O", "1a", 0.269, 0.8431, 0.7014], ["O", "1a", 0.5054, 0.769, 0.2799], ["O", "1a", 0.5059, 0.8801, 0.5032], ["O", "1a", 0.5086, 0.1673, 0.7634], ["O", "1a", 0.5118, 0.496, 0.0195], ["O", "1a", 0.7386, 0.4525, 0.2123], ["O", "1a", 0.7522, 0.152, 0.9613], ["O", "1a", 0.7528, 0.4917, 0.8297], ["O", "1a", 0.753, 0.8469, 0.6974], ["O", "1a", 0.7544, 0.1906, 0.5715], ["O", "1a", 0.7588, 0.8066, 0.0875], ["O", "1a", 0.7783, 0.5447, 0.4451]], "relaxed_in": "r²SCAN+U (U = 2.7 eV on Mo)", "starting_structure": "a calculated one from the Open Quantum Materials Database"}, "ground_state": {"method": "r²SCAN+U", "program": "dft", "energy_above_hull_meV_per_atom": 4, "band_gap_eV": 0.76, "magnetic_order": "antiferromagnetic"}, "notes_on_the_results": {"notes": ["HSE06's state is the lower of two that were found with the d or f orbitals filled differently, by 3 meV per atom.", "HSE06 can hold up moments and open a false gap in a compound of a 4d or 5d metal that is really a metal, as many ruthenates and molybdates are.", "The remaining notes are on the crystal's structure and ground state.", "The crystal's relaxation began in space group P2_1 with 30 atoms in the primitive cell, and didn't keep that symmetry."]}, "run_times": {"this_property": ["HSE06 single point with band energies, 2 runs (60 atoms, 8 k-points, bands at 3 k-points, spin-polarised): 3.4 to 4.1 min each on 32 vCPUs (Intel Xeon).", "PBEsol+U single point, 2 runs (60 atoms, 4 k-points, spin-polarised): 14 to 28 s each on 16 vCPUs (Intel Xeon).", "PBEsol+U search for the lowest filling of the orbitals (60 atoms, 4 k-points, spin-polarised, light settings): 4.4 min on 16 vCPUs (Intel Xeon).", "Together these used 5.4 vCPU-hours."]}}